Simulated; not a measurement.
{"formula": "CoBr2", "space_group": "P-3m1", "property": "a calculation that gave no result", "of": "relaxed structure and ground state", "method": {"name": "r²SCAN-L", "program": "VASP 6.6.1", "in_general": "The crystal is relaxed with density functional theory in VASP, a plane-wave PAW code, using r²SCAN-L, a meta-GGA functional that takes the density's Laplacian in place of the orbitals' kinetic energy, with spin. DFT starts from a learned potential's guess (PET-MAD or PET-OMat) where that lies near the starting structure, and from the starting structure too where the guess goes far. A few collinear magnetic orders are tried wherever a moment survives, and the relaxation keeps the starting symmetry unless such an order lowers it. All this is at 0 K, for perfectly ordered crystals, without zero-point energy, spin–orbit coupling, a Hubbard U or long-range dispersion forces. VASP gives the energies, forces and stresses, and our own optimiser moves the atoms and the cell, with the stress corrected for the finite cutoff. With moments it converges badly in VASP at these settings. In our tests on 16 small magnets a tenth of its runs failed, and only four crystals had a result after four or more hours on 16 CPUs. Four elements that it doesn't take here converged in it to energies that seem too low by over 0.1 eV per atom, and a compound could do the same."}, "notes": ["Its times may leave out other runs that it had begun."], "structure": {"relaxed_in": null, "starting_structure": "a calculated one from the Materials Project", "before_relaxation": {"space_group": "P-3m1", "cell": {"a": 3.743, "c": 6.413}, "sites": [["Co", "1a", 0, 0, 0], ["Br", "2d", "1/3", "2/3", 0.222]]}}, "notes_on_the_results": {"notes": ["The electrons did not reach self-consistency."]}, "run_times": {"this_calculation": ["VASP, r²SCAN-L single point (3 atoms, 75 k-points, spin-polarised, light settings): 2.8 min on 4 vCPUs (AMD EPYC).", "The learned potential PET-OMat, finite-difference Hessian to precondition DFT's relaxation, 2 runs (3 atoms): 7 to 8 s each on 4 vCPUs (Intel Xeon).", "VASP, r²SCAN-L relaxation (3 atoms, 75 k-points, spin-polarised, 16 steps): 36 min on 16 vCPUs (Intel Xeon).", "VASP, r²SCAN-L relaxation, with its SCF unconverged, 2 runs (3 atoms, 75 k-points, spin-polarised): 28 to 29 min each on 4 vCPUs (AMD EPYC).", "VASP, check of an input that wasn't run, unfinished: 2 s on 4 vCPUs (AMD EPYC).", "Together these used 14 vCPU-hours."]}}